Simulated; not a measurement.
{"formula": "Cr3Ni2N", "space_group": "P4_132", "property": "magnetic moments under pressure", "method": {"name": "r²SCAN, from cells of slightly less and more volume with the shape and atoms relaxed, at 0 K", "program": "dft", "known_error": "In our tests of r²SCAN on three strongly magnetic metals, the net moment's fall with pressure was within 12% of the measured one in two of them, but three times too small in YFe₂, and in 29 crystals whose d ln m/d ln V was 1 or more, another meta-GGA found no magnetic order in half, and typically differed by a factor of two in the rest."}, "notes": ["r²SCAN can give V, Cr or Mn moments that are too large, or that the real metal lacks, and may then make it far too soft. In one test, on ten metals in which a third or more of the atoms were of those elements and had at least 1 μB, three bulk moduli were 24 to 43% below the measured ones, and the rest within 18%.", "The remaining notes are on the crystal's structure and ground state.", "r²SCAN can give a metal moments that are too large, or that the real one lacks, and can choose the wrong order.", "r²SCAN puts the magnetic metals Cr, Fe and Co too low in energy beside many of their compounds, so this crystal's energy above the hull may be too high."], "caution": "The crystal's structure or ground state is in some doubt; see the notes after the results.", "structure": {"cell": {"a": 6.371}, "sites": [["Cr", "12d", 0.125, 0.2072, 0.4572], ["Ni", "8c", 0.07, 0.07, 0.07], ["N", "4a", 0.375, 0.375, 0.375]], "relaxed_in": "r²SCAN", "starting_structure": "a calculated one from the Alexandria database"}, "values": {"log_moment_slope_with_log_volume": 1.91, "hydrostatic_bulk_modulus_GPa": 155}, "ground_state": {"method": "r²SCAN", "program": "dft", "energy_above_hull_meV_per_atom": 67, "magnetic_order": "antiferromagnetic"}, "notes_on_the_results": {"notes": ["With 2% less and more volume (steps of 0.02 in ln V), and the shape and atoms relaxed, in the same magnetic order, the pressure changes by +3.20 and −3.01 GPa, which is a bulk modulus of 155 GPa.", "The integral of the spin density's size, which is 1.43 μB per atom, changes by −4.05% when squeezed and by +3.60% when stretched, so d ln m/d ln V is 1.91.", "The remaining notes are on the crystal's structure and ground state.", "A non-collinear magnetic order, of which none was calculated, is likely to be lower.", "In its magnetic order, a distortion shifts atoms by up to 0.07 Å, which is averaged out in the structure that is given."]}, "run_times": {"this_property": ["r²SCAN relaxation in a fixed cell, 6 runs (48 atoms, 160 k-points, spin-polarised): from 4.5 min (2 steps) to 14 min (6 steps) on 16 vCPUs (Intel Xeon), summing to 55 min."]}}